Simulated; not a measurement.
{"formula": "HfZrO4", "space_group": "P2_1", "property": "point defect", "of": {"defect": "N on O's site", "site": ["O", "2a", 0.428, 0.1387, 0.3662]}, "method": {"name": "r²SCAN supercell at one k-point, searched from several starting structures in PBEsol, relaxed in VASP, given its energies by single points in our DFT code, corrected for its size, and set against HSE06's band edges, with VASP's changes of energy in a larger supercell of 192 atoms", "program": "VASP 6.6.1 for the supercells' structures, with our DFT code for their energies, our DFT code for the band edges and the permittivity, and pydefect 0.10.1 for the correction", "known_error": "Twenty-four acceptors' levels were 0.26 eV from measured ones on average, and mostly too deep; formation energies were 0.5 eV off for Schottky and Frenkel pairs, nearly all in halides, and a like calculation of neutral oxygen vacancies was 0.8 eV off; those tests had no larger supercell, with which 21 acceptors' error fell from 0.22 to 0.16 eV. All those tests but the oxygen vacancies' had VASP's energies for the supercells, and not our DFT code's. The cells weren't relaxed again in our DFT code, which would usually change the energies only slightly. A capture's relaxation and emission peak are more sensitive to that."}, "notes": ["The remaining notes are on the crystal's structure and ground state.", "The gap in r²SCAN is typically 20 to 30% too narrow, by our tests."], "values": {"host_band_gap_eV": 5.71, "stable_charges": [3, 2, 0, -1], "further_charges_may_be_stable": true, "transition_levels": [{"charges": "+3/+2", "above_valence_band_eV": 1.52, "below_conduction_band_eV": 4.19}, {"charges": "+2/0", "above_valence_band_eV": 1.67, "below_conduction_band_eV": 4.03}, {"charges": "0/-1", "above_valence_band_eV": 2.18, "below_conduction_band_eV": 3.52}], "formation_energy_with_fermi_level_at_valence_band_top_eV": {"+3": -2.64, "+2": -1.12, "+1": 0.56, "0": 2.23, "-1": 4.41}, "formation_energy_with_fermi_level_in_mid_gap_eV": 1.56, "growth_for_these_energies": {"favours_the_defect": "most", "chemical_potentials_from_elements_at_0_K_eV": {"N": -1.03, "O": -4.12}, "in_equilibrium_with": ["the phases into which the crystal would decompose, in its place", "N₂ gas at 1000 K and 1 bar", "solid ZrO₂ from the Materials Project", "solid Hf₃O₃N₂ from our own calculations"]}, "unpaired_electrons": {"+3": 0, "+2": 1, "0": 1, "-1": 0}, "capture_of_a_carrier": {"charge_before": 0, "captures": "electron", "zero_phonon_line_eV": 3.52, "relaxation_energy_eV": null, "mean_phonon_energy_meV": null, "huang_rhys_factor": null, "classical_barrier_to_nonradiative_capture_eV": null, "emission_peak_if_radiative_eV": null, "emission_width_at_300_K_eV": null}}, "structure": {"cell": {"a": 5.051, "b": 5.078, "c": 5.267, "beta": 90.03}, "sites": [["Hf", "2a", 0.2324, 0, 0.032], ["Zr", "2a", 0.2341, 0.5011, 0.4687], ["O", "2a", 0.0367, 0.2498, 0.7327], ["O", "2a", 0.0386, 0.7501, 0.7709], ["O", "2a", 0.428, 0.1387, 0.3662], ["O", "2a", 0.4338, 0.6433, 0.133]], "relaxed_in": "r²SCAN", "starting_structure": "an ordered model of a disordered alloy, made by putting other elements into a structure from the Materials Project or the Crystallography Open Database and relaxing it with the learned potential PET-OMat"}, "ground_state": {"method": "r²SCAN", "program": "our DFT code", "energy_above_hull_meV_per_atom": 19, "magnetic_order": "none"}, "notes_on_the_results": {"notes": ["Charges from +3 to −1 were calculated, in a supercell of 96 atoms whose images lie 10.5 Å apart. There, at one mean-value k-point, away from Γ, VASP relaxed 102 defect structures with PBEsol, and then, with r²SCAN, the best at each charge that the defect held. A relaxation stops, often at its first step in the second functional, once it is predicted to gain under 4 meV more in the first or 8 meV in the second, and that gain is counted. One that runs out of steps may have up to 50 meV left. The size correction (after Kumagai and Oba) uses a static permittivity of 20 to 26 by axis. Each of three sites of O had its own search through the charges. The numbers here are for the site O3, on which the defect costs least in r²SCAN, to within 0.05 eV, at a charge of 0. Of the four sites that O has, only three were calculated.", "Aligned by the mean electrostatic potential, HSE06's valence-band top lies 0.72 eV below r²SCAN's, and its conduction-band bottom 0.42 eV above r²SCAN's, whose gap is 4.57 eV with the supercell's settings. These values leave out spin–orbit coupling, which narrows the ground state's gap by 0.03 eV. Unless it is said below, a deep level stays put while those edges move, so its depth changes by that edge's shift.", "The formation energies and levels are from single points in our DFT code with r²SCAN, at the same k-point, on the structures that VASP relaxed: the perfect cell's and the defect's at charges of +3, +2, +1, 0 and −1. The elements' energies are our DFT code's too, as the chemical potentials are. The structures, the spins, the orbitals that decide which states count, the changes in the larger supercell and the relaxation that follows a capture are VASP's. So are r²SCAN's own gap and band edges above, and the energy by which the perfect crystal traps a carrier, which therefore compares only roughly with the energies here. Any other structure's energy is VASP's, plus the two codes' difference at the nearest of those charges.", "With r²SCAN, VASP also relaxed the states that are stable or nearly so in a larger supercell, of 192 atoms whose images lie 14.3 Å apart, and corrected them likewise. That changed their energies by +0.03 eV at +3, −0.04 eV at +2, −0.01 eV at +1, 0.00 eV at 0 and 0.00 eV at −1. The results include those changes, while the structures, the relaxation that follows a capture and any other state's energy are the first cell's. Counting from the valence-band top, the first cell alone gave (+3/+2) at 1.59 eV; (+2/0) at 1.65 eV; (0/−1) at 2.19 eV.", "The level (+2/0) takes more than one electron at once, but there the charge +1 lies 0.01 eV higher, so near that a negative U isn't shown.", "At a charge of −1, it has 2 Zr at 2.00 to 2.08 Å and 1 Hf at 2.07 Å, where O had 2 Zr at 2.04 to 2.15 Å and 1 Hf at 2.14 Å. At a charge of 0, with one unpaired electron and 69% of the atoms' spin on one N, it has 2 Zr at 2.10 to 2.19 Å and 1 Hf at 2.17 Å, where O had 2 Zr at 2.04 to 2.15 Å and 1 Hf at 2.14 Å. At a charge of +2, with one unpaired electron and 67% of the atoms' spin on one N, it has 1 O at 1.40 Å and 2 Zr at 2.10 to 2.21 Å, where O had 2 Zr at 2.04 to 2.15 Å and 1 Hf at 2.14 Å, and lies 1.0 Å off the site. At a charge of +3, it has 2 O at 1.44 Å and 2 Zr at 2.16 to 2.21 Å, where O had 2 Zr at 2.04 to 2.15 Å and 1 Hf at 2.14 Å, and lies 1.5 Å off the site.", "At a charge of +1 it or the atoms near it can rearrange, but the best such structure that was found misses being stable by 0.01 eV where it comes nearest: it has 1 O at 1.52 Å, 2 Zr at 2.16 to 2.27 Å and 1 Hf at 2.20 Å, where O had 2 Zr at 2.04 to 2.15 Å and 1 Hf at 2.14 Å, and lies 0.4 Å off the site, and one O atom has moved 0.8 Å towards the defect's site.", "These energies put the crystal 19 meV per atom above its competing phases of other formulas, which is within the functional's error, so it is taken as level with them, which narrows the chemical potentials' range or fixes them.", "At a charge of 0 the defect can capture an electron from the conduction-band bottom, which frees 3.52 eV. The energy that the atoms then give to phonons is too sensitive to the small forces that were left on the initial structure, so it isn't given, and nor is what follows from it. Any error in HSE06's gap passes into these energies. The electron is taken from its band's edge, though by this method it first traps itself in this crystal, by 0.38 eV, which would lower the zero-phonon line by as much.", "The levels on the other sites are only for information, and are from r²SCAN's energies in the first supercell, counted from HSE06's valence-band top. On O1 it costs 0.33 eV less in mid-gap, and has (+3/−1) at 1.65 eV. On O2 it costs 0.31 eV less in mid-gap, and has (+3/−1) at 1.65 eV.", "N₂ and O₂ are taken as no richer than at 1000 K and 1 bar, and all else is at 0 K. With the Fermi level less than 0.88 eV above the valence-band top, or less than 1.30 eV below the conduction-band bottom, its energy is below zero, so it would form until it had pushed the Fermi level back.", "No charge more positive than +3 was calculated, though it may reach one, so a level may be missing, and the formation energy too high. Only the nearest neighbours are listed, so longer bonds may be left out. An element's sites are numbered in the order in which the structure lists them. HSE06 often makes so wide a gap too narrow, by a few tenths of an eV or, in the widest, by over 2 eV, so levels may lie further from one edge or both than is given, and one just inside the true gap may be missed. The edges' error also passes into the formation energies of charged states, and of those with a shallow or localised carrier."]}, "run_times": {"this_property": ["Our DFT code, r²SCAN single point, 7 runs: from 17 s (12 atoms, 90 k-points) to 4.1 min (96 atoms, 1 k-point, spin-polarised, charged cell) on 4 vCPUs (Intel Xeon), summing to 11 min.", "Our DFT code, HSE06 single point with band energies (12 atoms, 36 k-points, bands at 9 k-points): 2.0 min on 16 vCPUs (AMD EPYC).", "Our DFT code, r²SCAN single point with band energies (12 atoms, 128 k-points, bands at 4 k-points): 21 s on 4 vCPUs (Intel Xeon).", "Our DFT code, r²SCAN DFPT Γ-point phonons, permittivity and Born charges with their ground state (12 atoms, 90 k-points, 90-point k-mesh for the density and further k-points of its own for the field's response): 1.8 min on 4 vCPUs (Intel Xeon 6975P-C).", "pydefect, finite-size charge corrections, 109 runs: 2 to 4 s each on 4 vCPUs (AMD EPYC), summing to 4.4 min.", "Its runs, timed or not, include those on the perfect crystal, and any on an element, but not those behind its hull of competing phases."]}}